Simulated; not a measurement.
{"material": "ScNi₂ on Ge(111)", "family": "metallic compounds on silicon and germanium", "design": {"semiconductor": "Ge", "face": "(111)", "contact": "ScNi2"}, "name": "ScNi₂ on Ge(111)", "semiconductor": "Ge", "semiconductor_face": "(111)", "contact": "ScNi2", "contact_structure": "relaxed from COD 1522484", "contact_space_group": "Fd-3m", "spin": "none, so any magnetic order is left out", "terminating_element": null, "segregated_element": null, "method": "Periodic cells of alternating semiconductor and contact, each with two interfaces and its own orientation of the contact, which takes the strain. The learned potential PET-MAD chose each cell's endings and arrangement. Our DFT code then relaxed all but the semiconductor's middle in r²SCAN (PAW, 480 eV). A barrier joins r²SCAN's Fermi level to the bulk's HSE06 band edges through the electrostatic potential in that middle, with spin–orbit coupling in the valence edge. It and the interface energy are means of the cell's two interfaces. The interface energy is against the bulk semiconductor and the strained contact, whose strain energy is the learned potential's, at the chemical potentials given, which are in the middle of any range that is left free, and against the pure element for any added atoms. That with no reservoir has each cell at the potentials that favour it least, of those that the two crystals allow. A relaxation has settled once its forces are under 0.12 eV/Å and the next step promises under 0.03 eV, or once they are under 0.35 eV/Å and two steps have gained under 0.03 eV.", "check_against_measurements": {"summary": "This method failed its comparison with measurements on such contacts. Against published barriers of 12 compound contacts on Si and Ge, half of them sputtered nitrides and most with one reading, it was 0.30 eV off (root mean square). The difference between two contacts was 0.36 eV off, which is worse than the 0.26 eV of predicting none, and had the right sign in only 7 of 18 pairs that differ by 0.2 eV or more. Three of the nitrides, including the worst miss, had an amorphous layer at the interface, which the calculation lacks, but it fails without them too. SiGe and interface energies are unchecked. So these values are this method's, and aren't known to be a real contact's.", "properties": {}}, "known_limit": "In the comparison with measurements, six of the seven contacts on Ge whose electron barriers were calculated under 0.35 eV measure 0.49 to 0.60 eV. So a low calculated electron barrier on Ge, or a high one for holes, is probably not a real contact's.", "notes": ["every interface is clean and at 0 K; the search lets the outer 3 to 4 Å of each crystal mix, which for a reactive metal can take up most or all of the contact, as that may be only 11 Å thick", "the search is short and can miss the lowest arrangement, and the barriers have no image lowering or band bending", "the k-mesh is shifted to leave out the zone's centre, so states at a band's very edge aren't sampled; a negative barrier means that the Fermi level lies in the band, and its size is rough", "VASP supplied the band edges' small steps from the k-mesh to the true extrema, and the spin–orbit shift"], "caution": "Some of these results are doubtful; see the notes after them.", "electron_barrier_eV": 0.43, "hole_barrier_eV": 0.22, "hse06_band_gap_eV": 0.65, "interface_energy_J_per_m2": -0.11, "interface_energy_with_no_reservoir_J_per_m2": 0.26, "values_are": "means over the cells", "cells_without_a_result": 0, "barrier_standard_error_eV": 0.14, "barrier_standard_error_is": "from these cells' scatter", "chemical_potentials_against_the_elements_eV": {"Ge": 0.0, "Sc": -0.75, "Ni": -0.38}, "cells": [{"contact_face": "(100)", "contact_strains_percent": [1.5, -2.3], "area_angstrom2": 69.7, "formula": "Ge70Ni49Sc30", "electron_barrier_eV": 0.29, "hole_barrier_eV": 0.36, "interface_energy_J_per_m2": -0.02, "rough_electron_barriers_at_the_semiconductors_upper_and_lower_faces_from_the_field_in_its_middle_eV": [0.39, 0.2], "depth_of_the_deepest_atom_whose_bonding_differs_from_the_bulks_angstrom": 4.1, "k_mesh": [4, 4, 1], "largest_force_eV_per_angstrom": 0.056, "relaxation_settled": true, "thickest_mixed_layer_angstrom": 2.6, "contact_atoms": 79, "contact_atoms_over_3.6_angstrom_from_the_semiconductors": 45, "structure_from_the_learned_potential": {"lattice_angstrom": [[0.0, 6.951, 0.0], [-10.033, -3.476, 0.0], [-4.782, -3.962, 38.071]], "species": ["Ni", "Ni", "Ni", "Ni", "Ni", "Ni", "Sc", "Sc", "Sc", "Ni", "Ni", "Ni", "Ni", "Ni", "Ni", "Ge", "Sc", "Ge", "Ge", "Ge", "Ge", "Sc", "Sc", "Sc", "Sc", "Ge", "Ge", "Ge", "Ge", "Ge", "Ge", "Ge", "Ge", "Ge", "Ge", "Ge", "Ge", "Ge", "Ge", "Ge", "Ge", "Ge", "Ge", "Ge", "Ge", "Ge", "Ge", "Ge", "Ge", "Ge", "Ge", "Ge", "Ge", "Ge", "Ge", "Ge", "Ge", "Ge", "Ge", "Ge", "Ge", "Ge", "Ge", "Ge", "Ge", "Ge", "Ge", "Ge", "Ge", "Ge", "Ge", "Ge", "Ge", "Ge", "Ge", "Ge", "Ge", "Ge", "Ge", "Ge", "Ge", "Ge", "Ge", "Ge", "Ge", "Ni", "Sc", "Sc", "Sc", "Ge", "Ge", "Ge", "Sc", "Ge", "Ge", "Ni", "Ni", "Ni", "Ni", "Ni", "Ni", "Sc", "Sc", "Sc", "Ni", "Ni", "Ni", "Ni", "Ni", "Ni", "Sc", "Sc", "Sc", "Ni", "Ni", "Ni", "Ni", "Ni", "Ni", "Sc", "Sc", "Sc", "Ni", "Ni", "Ni", "Ni", "Ni", "Ni", "Sc", "Sc", "Sc", "Ni", "Ni", "Ni", "Ni", "Ni", "Ni", "Sc", "Sc", "Sc", "Ni", "Ni", "Ni", "Ni", "Ni", "Ni", "Sc", "Sc", "Sc"], "cartesian_positions_angstrom": [[-1.231, 1.213, -14.893], [-7.979, 1.214, -14.936], [-9.642, -0.527, -14.899], [-2.996, -0.588, -14.827], [-4.684, 4.669, -14.816], [-6.299, 2.918, -14.819], [-7.109, -1.422, -14.048], [-0.646, 5.708, -13.798], [-3.504, 1.769, -13.808], [-3.008, 4.572, -13.163], [-9.635, -2.191, -13.126], [-8.064, 2.859, -13.12], [-1.146, 3.039, -13.085], [-6.373, 1.16, -13.132], [-4.654, -0.642, -12.987], [-8.742, 0.455, -12.766], [-5.35, 3.734, -12.256], [-7.862, -2.353, -11.551], [-4.841, 1.135, -11.374], [-2.72, 3.078, -11.328], [-10.004, 3.208, -11.253], [-2.743, 6.127, -11.227], [-7.501, 1.886, -10.643], [-9.984, -0.79, -10.698], [-6.052, -0.997, -10.108], [-5.903, 3.46, -8.87], [-2.05, 3.463, -8.801], [-9.993, -3.416, -8.731], [-3.888, -0.006, -8.72], [-8.077, 0.041, -8.611], [-0.054, 4.69, -7.801], [-3.982, 4.625, -7.792], [-1.963, 1.195, -7.789], [-7.93, -2.329, -7.802], [-5.95, 1.179, -7.816], [-8.027, -2.317, -5.325], [-4.013, 4.634, -5.325], [-6.02, 1.158, -5.325], [0.0, 4.634, -5.325], [-2.007, 1.158, -5.325], [-6.02, -1.158, -4.506], [-2.007, 5.793, -4.506], [-4.013, 2.317, -4.506], [-8.027, 2.317, -4.506], [0.0, 2.317, -4.506], [-6.02, -1.158, -2.048], [-2.007, 5.793, -2.048], [-4.013, 2.317, -2.048], [-8.027, 2.317, -2.048], [0.0, 2.317, -2.048], [-4.013, 0.0, -1.229], [0.0, 6.951, -1.229], [-2.007, 3.476, -1.229], [-6.02, 3.476, -1.229], [-8.027, 0.0, -1.229], [-4.013, 0.0, 1.229], [0.0, 6.951, 1.229], [-2.007, 3.476, 1.229], [-6.02, 3.476, 1.229], [-8.027, 0.0, 1.229], [-2.007, 1.158, 2.048], [-8.027, -2.317, 2.048], [0.0, 4.634, 2.048], [-4.013, 4.634, 2.048], [-6.02, 1.158, 2.048], [-2.007, 1.158, 4.506], [-8.027, -2.317, 4.506], [0.0, 4.634, 4.506], [-4.013, 4.634, 4.506], [-6.02, 1.158, 4.506], [0.0, 2.317, 5.325], [-6.02, -1.158, 5.325], [-8.027, 2.317, 5.325], [-2.007, 5.793, 5.325], [-4.013, 2.317, 5.325], [-2.018, 5.844, 7.756], [-7.99, 2.359, 7.77], [-5.998, -1.199, 7.792], [-10.0, -1.145, 7.81], [-4.029, 2.408, 7.814], [-1.955, 3.508, 8.607], [-8.014, 0.067, 8.659], [-10.013, 3.458, 8.684], [-4.023, 0.114, 8.717], [-6.054, 3.403, 8.934], [-4.843, 1.51, 10.571], [-5.822, -0.943, 10.567], [-2.197, 5.442, 10.595], [-2.254, 1.972, 10.849], [-9.632, 2.91, 11.111], [-7.986, 0.65, 11.134], [-4.27, 3.847, 11.169], [-6.866, 3.211, 11.815], [-3.726, 0.078, 12.388], [-0.178, 3.114, 12.397], [-6.13, 0.75, 12.734], [-7.718, -1.106, 12.773], [-2.482, 3.972, 12.846], [-1.145, 5.988, 12.886], [-9.47, -2.679, 12.922], [-4.323, 2.367, 12.955], [-5.198, 5.025, 13.622], [-8.686, 1.623, 13.686], [-1.868, 1.496, 13.891], [-7.728, 4.182, 14.561], [-6.112, 2.442, 14.572], [-2.764, 5.858, 14.609], [-1.025, 4.223, 14.656], [-4.478, 0.663, 14.652], [-9.378, -1.0, 14.651], [-6.922, -0.168, 15.351], [-3.61, 3.3, 15.456], [-0.177, 6.784, 15.55], [-9.408, 0.713, 16.372], [-6.086, 4.17, 16.313], [-2.747, 0.68, 16.34], [-7.756, 2.444, 16.315], [-4.427, -1.063, 16.343], [-1.054, 2.438, 16.358], [-5.275, 1.541, 17.176], [-1.914, 5.026, 17.174], [-8.546, -1.868, 17.195], [-9.399, 2.459, 18.076], [-6.088, -1.048, 18.06], [-2.749, 2.419, 18.053], [-7.742, 0.709, 18.065], [-4.419, 4.158, 18.052], [-1.058, 0.695, 18.062], [-6.913, 3.303, 18.918], [-3.575, -0.178, 18.908], [-0.219, 3.311, 18.932], [-9.428, -2.767, 19.8], [-6.086, 0.696, 19.78], [-2.732, 4.161, 19.761], [-7.753, -1.036, 19.799], [-4.423, 2.44, 19.777], [-1.045, 5.897, 19.772], [-5.232, 5.04, 20.644], [-1.897, 1.565, 20.625], [-8.587, 1.569, 20.664], [-9.407, -1.032, 21.548], [-6.086, 2.414, 21.524], [-2.721, 5.908, 21.457], [-7.75, 4.172, 21.526], [-4.405, 0.699, 21.461], [-1.064, 4.16, 21.497], [-6.9, -0.177, 22.387], [-3.581, 3.258, 22.363], [-0.192, 6.844, 22.38]]}, "structure_relaxed_in_r2scan": {"lattice_angstrom": [[0.0, 6.951, 0.0], [-10.033, -3.476, 0.0], [-4.767, -3.97, 38.07]], "species": ["Ni", "Ni", "Ni", "Ni", "Ni", "Ni", "Sc", "Sc", "Sc", "Ni", "Ni", "Ni", "Ni", "Ni", "Ni", "Ge", "Sc", "Ge", "Ge", "Ge", "Ge", "Sc", "Sc", "Sc", "Sc", "Ge", "Ge", "Ge", "Ge", "Ge", "Ge", "Ge", "Ge", "Ge", "Ge", "Ge", "Ge", "Ge", "Ge", "Ge", "Ge", "Ge", "Ge", "Ge", "Ge", "Ge", "Ge", "Ge", "Ge", "Ge", "Ge", "Ge", "Ge", "Ge", "Ge", "Ge", "Ge", "Ge", "Ge", "Ge", "Ge", "Ge", "Ge", "Ge", "Ge", "Ge", "Ge", "Ge", "Ge", "Ge", "Ge", "Ge", "Ge", "Ge", "Ge", "Ge", "Ge", "Ge", "Ge", "Ge", "Ge", "Ge", "Ge", "Ge", "Ge", "Ni", "Sc", "Sc", "Sc", "Ge", "Ge", "Ge", "Sc", "Ge", "Ge", "Ni", "Ni", "Ni", "Ni", "Ni", "Ni", "Sc", "Sc", "Sc", "Ni", "Ni", "Ni", "Ni", "Ni", "Ni", "Sc", "Sc", "Sc", "Ni", "Ni", "Ni", "Ni", "Ni", "Ni", "Sc", "Sc", "Sc", "Ni", "Ni", "Ni", "Ni", "Ni", "Ni", "Sc", "Sc", "Sc", "Ni", "Ni", "Ni", "Ni", "Ni", "Ni", "Sc", "Sc", "Sc", "Ni", "Ni", "Ni", "Ni", "Ni", "Ni", "Sc", "Sc", "Sc"], "cartesian_positions_angstrom": [[-1.234, 1.21, -14.907], [-8.019, 1.223, -14.937], [-9.673, -0.526, -14.911], [-3.014, -0.579, -14.828], [-4.674, 4.653, -14.82], [-6.336, 2.929, -14.823], [-7.148, -1.39, -14.042], [-0.669, 5.746, -13.802], [-3.47, 1.739, -13.781], [-2.993, 4.612, -13.148], [-9.63, -2.159, -13.132], [-8.11, 2.87, -13.122], [-1.179, 3.047, -13.109], [-6.413, 1.146, -13.124], [-4.705, -0.637, -13.024], [-8.799, 0.488, -12.773], [-5.358, 3.728, -12.366], [-7.873, -2.375, -11.534], [-4.844, 1.172, -11.411], [-2.72, 3.127, -11.325], [-10.016, 3.214, -11.244], [-2.778, 6.2, -11.235], [-7.517, 1.861, -10.709], [-9.954, -0.786, -10.699], [-6.061, -0.949, -10.223], [-5.867, 3.482, -8.886], [-2.05, 3.497, -8.794], [-9.98, -3.41, -8.722], [-3.893, -0.044, -8.694], [-8.044, 0.036, -8.6], [-0.029, 4.693, -7.808], [-3.973, 4.628, -7.748], [-1.962, 1.196, -7.799], [-7.907, -2.334, -7.81], [-5.924, 1.179, -7.817], [-8.027, -2.317, -5.325], [-4.013, 4.634, -5.325], [-6.02, 1.158, -5.325], [0.0, 4.634, -5.325], [-2.007, 1.158, -5.325], [-6.02, -1.158, -4.506], [-2.007, 5.793, -4.506], [-4.013, 2.317, -4.506], [-8.027, 2.317, -4.506], [0.0, 2.317, -4.506], [-6.02, -1.158, -2.048], [-2.007, 5.793, -2.048], [-4.013, 2.317, -2.048], [-8.027, 2.317, -2.048], [0.0, 2.317, -2.048], [-4.013, 0.0, -1.229], [0.0, 6.951, -1.229], [-2.007, 3.476, -1.229], [-6.02, 3.476, -1.229], [-8.027, 0.0, -1.229], [-4.013, 0.0, 1.229], [0.0, 6.951, 1.229], [-2.007, 3.476, 1.229], [-6.02, 3.476, 1.229], [-8.027, 0.0, 1.229], [-2.007, 1.158, 2.048], [-8.027, -2.317, 2.048], [0.0, 4.634, 2.048], [-4.013, 4.634, 2.048], [-6.02, 1.158, 2.048], [-2.007, 1.158, 4.506], [-8.027, -2.317, 4.506], [0.0, 4.634, 4.506], [-4.013, 4.634, 4.506], [-6.02, 1.158, 4.506], [0.0, 2.317, 5.325], [-6.02, -1.158, 5.325], [-8.027, 2.317, 5.325], [-2.007, 5.793, 5.325], [-4.013, 2.317, 5.325], [-2.032, 5.862, 7.756], [-8.008, 2.37, 7.762], [-6.006, -1.207, 7.791], [-10.019, -1.121, 7.813], [-4.069, 2.413, 7.796], [-2.004, 3.514, 8.592], [-8.018, 0.077, 8.658], [-10.026, 3.47, 8.673], [-4.031, 0.117, 8.717], [-6.081, 3.4, 8.954], [-4.778, 1.467, 10.607], [-5.798, -1.016, 10.577], [-2.155, 5.398, 10.624], [-2.204, 1.968, 10.857], [-9.59, 2.933, 11.103], [-7.973, 0.623, 11.133], [-4.244, 3.822, 11.184], [-6.838, 3.191, 11.851], [-3.727, 0.082, 12.391], [-0.16, 3.109, 12.433], [-6.106, 0.732, 12.729], [-7.69, -1.105, 12.79], [-2.474, 3.983, 12.851], [-1.131, 6.003, 12.88], [-9.477, -2.674, 12.924], [-4.304, 2.365, 12.964], [-5.182, 5.012, 13.633], [-8.678, 1.618, 13.695], [-1.874, 1.493, 13.914], [-7.742, 4.167, 14.57], [-6.101, 2.436, 14.577], [-2.738, 5.865, 14.614], [-1.028, 4.229, 14.665], [-4.475, 0.657, 14.649], [-9.379, -1.01, 14.668], [-6.917, -0.179, 15.349], [-3.605, 3.295, 15.474], [-0.165, 6.795, 15.558], [-9.393, 0.711, 16.371], [-6.084, 4.17, 16.303], [-2.761, 0.686, 16.347], [-7.738, 2.44, 16.316], [-4.426, -1.066, 16.338], [-1.043, 2.437, 16.372], [-5.28, 1.537, 17.181], [-1.906, 5.024, 17.167], [-8.54, -1.86, 17.202], [-9.399, 2.449, 18.078], [-6.088, -1.051, 18.056], [-2.74, 2.422, 18.062], [-7.744, 0.699, 18.067], [-4.417, 4.155, 18.052], [-1.058, 0.69, 18.059], [-6.916, 3.306, 18.922], [-3.575, -0.189, 18.909], [-0.217, 3.319, 18.942], [-9.428, -2.765, 19.798], [-6.085, 0.694, 19.772], [-2.737, 4.165, 19.775], [-7.753, -1.038, 19.807], [-4.426, 2.441, 19.778], [-1.047, 5.898, 19.773], [-5.247, 5.045, 20.649], [-1.891, 1.56, 20.614], [-8.583, 1.577, 20.664], [-9.41, -1.041, 21.559], [-6.097, 2.404, 21.513], [-2.711, 5.908, 21.468], [-7.754, 4.161, 21.522], [-4.404, 0.695, 21.45], [-1.051, 4.162, 21.501], [-6.91, -0.17, 22.415], [-3.579, 3.261, 22.364], [-0.205, 6.859, 22.408]]}}, {"contact_face": "(111)", "contact_strains_percent": [-4.3, -4.3], "area_angstrom2": 55.8, "formula": "Ge56Ni39Sc22", "electron_barrier_eV": 0.58, "hole_barrier_eV": 0.08, "interface_energy_J_per_m2": -0.2, "rough_electron_barriers_at_the_semiconductors_upper_and_lower_faces_from_the_field_in_its_middle_eV": [0.63, 0.52], "depth_of_the_deepest_atom_whose_bonding_differs_from_the_bulks_angstrom": 4.1, "k_mesh": [4, 4, 1], "largest_force_eV_per_angstrom": 0.054, "relaxation_settled": true, "thickest_mixed_layer_angstrom": 3.5, "contact_atoms": 61, "contact_atoms_over_3.6_angstrom_from_the_semiconductors": 36, "structure_from_the_learned_potential": {"lattice_angstrom": [[8.027, 0.0, 0.0], [-4.013, 6.951, 0.0], [-2.905, 1.982, 37.235]], "species": ["Ni", "Ni", "Ni", "Ni", "Ni", "Ni", "Ni", "Ni", "Ni", "Sc", "Sc", "Sc", "Ni", "Ni", "Ni", "Ge", "Sc", "Ge", "Ge", "Ge", "Sc", "Sc", "Ge", "Ge", "Sc", "Ge", "Ge", "Ge", "Ge", "Ge", "Ge", "Ge", "Ge", "Ge", "Ge", "Ge", "Ge", "Ge", "Ge", "Ge", "Ge", "Ge", "Ge", "Ge", "Ge", "Ge", "Ge", "Ge", "Ge", "Ge", "Ge", "Ge", "Ge", "Ge", "Ge", "Ge", "Ge", "Ge", "Ge", "Ge", "Ge", "Ge", "Ge", "Ge", "Ge", "Ge", "Ge", "Ge", "Ge", "Ge", "Ge", "Ge", "Ge", "Ni", "Ni", "Ni", "Sc", "Sc", "Sc", "Ge", "Ge", "Ni", "Ni", "Ni", "Ni", "Ni", "Ni", "Ni", "Ni", "Ni", "Sc", "Sc", "Sc", "Ni", "Ni", "Ni", "Sc", "Sc", "Sc", "Ni", "Ni", "Ni", "Ni", "Ni", "Ni", "Ni", "Ni", "Ni", "Sc", "Sc", "Sc", "Ni", "Ni", "Ni", "Sc", "Sc", "Sc"], "cartesian_positions_angstrom": [[4.903, 3.799, -16.177], [-1.127, 2.633, -16.147], [0.911, 1.513, -16.145], [-3.136, 6.146, -16.116], [0.866, 3.831, -16.13], [2.877, 4.986, -16.115], [2.892, 0.327, -16.098], [4.88, 1.486, -16.06], [0.877, 6.129, -16.025], [-1.562, 4.911, -14.501], [3.095, 3.015, -14.501], [3.188, 6.884, -14.227], [1.652, 0.596, -14.08], [5.814, 2.428, -14.046], [1.277, 4.861, -13.999], [0.23, 2.652, -14.002], [4.186, 0.287, -13.646], [4.53, 2.559, -12.084], [-2.186, 6.275, -12.04], [1.794, 5.57, -11.867], [1.883, 2.242, -11.664], [-1.053, 3.546, -11.58], [-0.289, 0.529, -11.062], [4.016, 0.188, -10.899], [4.017, 4.686, -10.485], [1.963, 3.383, -8.89], [-1.946, 3.506, -8.828], [3.972, 6.972, -8.591], [0.008, 6.959, -8.483], [0.04, 4.583, -7.817], [1.991, 1.176, -7.772], [6.013, 1.251, -7.777], [3.998, 4.559, -7.771], [2.007, 1.158, -5.325], [0.0, 4.634, -5.325], [6.02, 1.158, -5.325], [4.013, 4.634, -5.325], [4.013, 2.317, -4.506], [2.007, 5.793, -4.506], [0.0, 2.317, -4.506], [-2.007, 5.793, -4.506], [4.013, 2.317, -2.048], [2.007, 5.793, -2.048], [0.0, 2.317, -2.048], [-2.007, 5.793, -2.048], [-2.007, 3.476, -1.229], [-4.013, 6.951, -1.229], [2.007, 3.476, -1.229], [0.0, 6.951, -1.229], [6.02, 3.476, 1.229], [4.013, 6.951, 1.229], [2.007, 3.476, 1.229], [0.0, 6.951, 1.229], [0.0, 4.634, 2.048], [2.007, 1.158, 2.048], [4.013, 4.634, 2.048], [6.02, 1.158, 2.048], [0.0, 4.634, 4.506], [2.007, 1.158, 4.506], [4.013, 4.634, 4.506], [6.02, 1.158, 4.506], [2.007, 5.793, 5.325], [4.013, 2.317, 5.325], [-2.007, 5.793, 5.325], [0.0, 2.317, 5.325], [4.01, 2.317, 7.739], [1.922, 5.907, 7.798], [-2.07, 5.668, 7.795], [0.134, 2.331, 7.797], [6.078, 3.287, 8.707], [2.135, 3.625, 8.704], [3.81, 0.041, 8.708], [-0.006, 0.0, 8.735], [-1.646, 2.822, 10.995], [2.382, 4.12, 10.992], [-0.756, 6.953, 10.994], [-2.956, 5.181, 10.898], [1.944, 6.906, 10.899], [0.992, 1.798, 10.896], [4.006, 2.314, 11.12], [-0.007, 4.63, 11.108], [3.336, 5.783, 12.815], [-2.678, 6.952, 12.814], [-0.684, 1.16, 12.809], [5.361, 2.287, 13.107], [-0.665, 3.444, 13.097], [3.302, 1.154, 13.103], [1.348, 4.655, 13.094], [3.352, 3.503, 13.106], [-0.707, 5.792, 13.099], [-2.688, 4.644, 14.292], [1.342, 6.946, 14.293], [1.321, 2.304, 14.291], [4.0, 2.313, 15.097], [0.001, 4.628, 15.097], [-4.024, 6.956, 14.906], [-1.342, 6.951, 15.567], [-1.348, 2.319, 15.57], [2.666, 4.628, 15.57], [4.674, 3.478, 17.078], [0.663, 5.794, 17.09], [0.662, 1.158, 17.018], [4.675, 1.158, 17.086], [0.662, 3.47, 17.108], [-3.351, 5.796, 16.995], [2.665, 2.318, 17.101], [-1.348, 4.635, 17.078], [2.668, 6.952, 17.016], [-1.333, 6.96, 18.543], [-1.372, 2.315, 18.546], [2.675, 4.63, 18.546], [-2.696, 4.663, 19.065], [1.339, 6.964, 19.095], [1.329, 2.285, 19.118], [3.984, 2.334, 19.792], [-0.023, 4.61, 19.69], [-3.998, 6.958, 19.688]]}, "structure_relaxed_in_r2scan": {"lattice_angstrom": [[8.027, 0.0, 0.0], [-4.013, 6.951, 0.0], [-2.904, 1.986, 37.249]], "species": ["Ni", "Ni", "Ni", "Ni", "Ni", "Ni", "Ni", "Ni", "Ni", "Sc", "Sc", "Sc", "Ni", "Ni", "Ni", "Ge", "Sc", "Ge", "Ge", "Ge", "Sc", "Sc", "Ge", "Ge", "Sc", "Ge", "Ge", "Ge", "Ge", "Ge", "Ge", "Ge", "Ge", "Ge", "Ge", "Ge", "Ge", "Ge", "Ge", "Ge", "Ge", "Ge", "Ge", "Ge", "Ge", "Ge", "Ge", "Ge", "Ge", "Ge", "Ge", "Ge", "Ge", "Ge", "Ge", "Ge", "Ge", "Ge", "Ge", "Ge", "Ge", "Ge", "Ge", "Ge", "Ge", "Ge", "Ge", "Ge", "Ge", "Ge", "Ge", "Ge", "Ge", "Ni", "Ni", "Ni", "Sc", "Sc", "Sc", "Ge", "Ge", "Ni", "Ni", "Ni", "Ni", "Ni", "Ni", "Ni", "Ni", "Ni", "Sc", "Sc", "Sc", "Ni", "Ni", "Ni", "Sc", "Sc", "Sc", "Ni", "Ni", "Ni", "Ni", "Ni", "Ni", "Ni", "Ni", "Ni", "Sc", "Sc", "Sc", "Ni", "Ni", "Ni", "Sc", "Sc", "Sc"], "cartesian_positions_angstrom": [[4.909, 3.789, -16.189], [-1.124, 2.626, -16.156], [0.92, 1.506, -16.125], [-3.13, 6.14, -16.122], [0.874, 3.828, -16.126], [2.881, 4.987, -16.109], [2.896, 0.317, -16.109], [4.887, 1.476, -16.082], [0.875, 6.112, -16.023], [-1.566, 4.908, -14.5], [3.096, 3.017, -14.509], [3.205, 6.898, -14.238], [1.672, 0.599, -14.061], [5.82, 2.413, -14.065], [1.265, 4.841, -13.968], [0.235, 2.65, -14.009], [4.2, 0.285, -13.676], [4.554, 2.59, -12.122], [-2.148, 6.28, -12.03], [1.782, 5.576, -11.854], [1.943, 2.232, -11.662], [-1.051, 3.545, -11.582], [-0.26, 0.55, -11.065], [4.031, 0.208, -10.903], [4.031, 4.699, -10.524], [1.977, 3.38, -8.897], [-1.925, 3.517, -8.818], [3.955, 6.953, -8.58], [0.008, 6.969, -8.485], [0.06, 4.598, -7.808], [1.969, 1.166, -7.775], [6.01, 1.255, -7.774], [4.001, 4.546, -7.778], [2.007, 1.158, -5.325], [0.0, 4.634, -5.325], [6.02, 1.158, -5.325], [4.013, 4.634, -5.325], [4.013, 2.317, -4.506], [2.007, 5.793, -4.506], [0.0, 2.317, -4.506], [-2.007, 5.793, -4.506], [4.013, 2.317, -2.048], [2.007, 5.793, -2.048], [0.0, 2.317, -2.048], [-2.007, 5.793, -2.048], [-2.007, 3.476, -1.229], [-4.013, 6.951, -1.229], [2.007, 3.476, -1.229], [0.0, 6.951, -1.229], [6.02, 3.476, 1.229], [4.013, 6.951, 1.229], [2.007, 3.476, 1.229], [0.0, 6.951, 1.229], [0.0, 4.634, 2.048], [2.007, 1.158, 2.048], [4.013, 4.634, 2.048], [6.02, 1.158, 2.048], [0.0, 4.634, 4.506], [2.007, 1.158, 4.506], [4.013, 4.634, 4.506], [6.02, 1.158, 4.506], [2.007, 5.793, 5.325], [4.013, 2.317, 5.325], [-2.007, 5.793, 5.325], [0.0, 2.317, 5.325], [4.006, 2.304, 7.734], [1.942, 5.895, 7.807], [-2.069, 5.688, 7.804], [0.114, 2.343, 7.798], [6.057, 3.307, 8.698], [2.126, 3.601, 8.694], [3.83, 0.035, 8.705], [-0.002, 0.024, 8.757], [-1.675, 2.851, 10.983], [2.362, 4.084, 10.977], [-0.726, 6.953, 10.985], [-2.966, 5.201, 10.934], [1.96, 6.911, 10.943], [0.975, 1.797, 10.923], [4.004, 2.31, 11.119], [-0.014, 4.632, 11.107], [3.337, 5.786, 12.837], [-2.682, 6.956, 12.84], [-0.677, 1.164, 12.844], [5.36, 2.276, 13.102], [-0.68, 3.448, 13.092], [3.304, 1.148, 13.098], [1.349, 4.658, 13.084], [3.35, 3.505, 13.094], [-0.714, 5.794, 13.099], [-2.689, 4.645, 14.296], [1.344, 6.943, 14.298], [1.323, 2.314, 14.293], [3.999, 2.318, 15.091], [0.003, 4.632, 15.091], [-4.021, 6.954, 14.925], [-1.327, 6.956, 15.562], [-1.355, 2.332, 15.565], [2.66, 4.61, 15.572], [4.671, 3.474, 17.086], [0.666, 5.791, 17.093], [0.658, 1.155, 17.02], [4.673, 1.156, 17.084], [0.656, 3.466, 17.109], [-3.35, 5.793, 17.003], [2.663, 2.317, 17.102], [-1.348, 4.633, 17.074], [2.665, 6.947, 17.018], [-1.339, 6.96, 18.546], [-1.374, 2.309, 18.555], [2.678, 4.622, 18.559], [-2.683, 4.652, 19.085], [1.326, 6.963, 19.106], [1.328, 2.284, 19.125], [3.991, 2.34, 19.807], [-0.026, 4.612, 19.695], [-3.993, 6.946, 19.69]]}}], "notes_on_the_results": {"notes": ["at electron barriers under 0.28 eV the Fermi level is inside r²SCAN's own conduction band, whose electrons may hold the barrier up", "at hole barriers under 0.02 eV the Fermi level is inside r²SCAN's own valence band, whose holes may hold the barrier up", "in all of its cells the two crystals have mixed, so the interface isn't abrupt: the barrier there is that of the mixed layer found, and not of the contact's own crystal and face, and the interface energy includes the heat of that reaction, as far as this thin cell and short search let it go", "the search could add or remove atoms at the chemical potentials given, as if from a reservoir, and the interface energy includes what that gained; had the two crystals been their only source, with pure elements left over, the same cells would give 0.26 J/m², or less if those elements reacted in turn"]}, "run_times": ["structure search with the learned potential PET-MAD, 2 runs (117 to 149 atoms): 650 to 752 s each on 16 vCPUs (AMD EPYC).", "r²SCAN relaxation in our DFT code, 2 runs (117 to 149 atoms): 147 to 250 s each on 16 vCPUs (AMD EPYC, Intel Xeon).", "r²SCAN single point in our DFT code (149 atoms): 449 s on 60 vCPUs (AMD EPYC).", "r²SCAN single point in our DFT code (117 atoms): 196 s on 16 vCPUs (AMD EPYC)."]}